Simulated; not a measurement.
{"formula": "Ta2Te", "space_group": "P4/nmm", "property": "relaxed structure and formation energy", "method": {"name": "r²SCAN+rVV10", "program": "dft", "known_error": "On layered crystals in our tests, it missed measured formation enthalpies by 0.08 eV per atom and volumes by 1.9% on average. Its competing phases and elements may have used any of our builds. Put on one zero, their energies agreed within 0.13 meV per atom in nine of ten, but about one magnetic run in fifty ended in another state."}, "notes": ["A learned potential took the relaxation's first steps, and DFT finished it. No distortion of lower symmetry was looked for, except any that an order of spins or orbitals brings, so the crystal may be unstable against one.", "The values with spin–orbit coupling rest on a further run, with no atom moved. All the others leave it out.", "The hull is built from a list of measured and predicted phases of these elements, in the same method. Most of those were relaxed by a learned potential and then loosely by DFT, which in a few left the potential's cell as it was.", "In our tests the cohesive energies of 22 transition metals missed by 0.4 eV per atom on average, and a compound carries its elements' errors in proportion.", "The states at the Fermi level are averaged over about 0.1 eV.", "A label such as Ta1 counts that element's sites, in the structure's order.", "The formation energy is relative to bcc Ta and trigonal Te.", "Our list of phases has no other structure of this formula, so none was compared."], "structure": {"origin_choice": 2, "cell": {"a": 3.447, "c": 10.876}, "sites": [["Ta", "2c", 0.25, 0.25, 0.0704], ["Ta", "2c", 0.25, 0.25, 0.7891], ["Te", "2c", 0.25, 0.25, 0.3513]], "relaxed_in": "r²SCAN+rVV10", "before_relaxation": {"source": "a calculated one, made by putting other elements into a structure from the Materials Project or the Crystallography Open Database and relaxing it with the learned potential PET-OMat", "space_group": "P4/nmm", "origin_choice": 2, "cell": {"a": 3.476, "c": 10.884}, "sites": [["Ta", "2c", 0.25, 0.25, 0.0706], ["Ta", "2c", 0.25, 0.25, 0.7893], ["Te", "2c", 0.25, 0.25, 0.3538]]}}, "values": {"formation_energy_eV_per_atom": -0.256, "energy_above_hull_meV_per_atom": 2, "cohesive_energy_eV_per_atom": 6.65, "band_gap_eV": 0.0, "states_at_fermi_level_per_eV_per_atom": 0.82, "unenhanced_sommerfeld_coefficient_mJ_per_K2_per_mol_of_atoms": 1.92, "density_g_per_cm3": 12.58, "volume_Å3_per_atom": 21.54, "magnetic_order": "none", "formation_energy_with_spin_orbit_eV_per_atom": -0.261, "band_gap_with_spin_orbit_eV": 0.0, "states_at_fermi_level_with_spin_orbit_per_eV_per_atom": 0.76, "dimensions_of_bonding": 2, "is_polar": false, "nearest_neighbours_Å": {"Ta–Ta": 2.88, "Ta–Te": 2.88}, "neighbours": {"Ta1": "13 Ta (8 at 2.88, 1 at 3.06 and 4 at 3.45 Å) and 1 Te at 3.05 Å", "Ta2": "4 Te at 2.88 Å and 9 Ta (4 at 2.88, 1 at 3.06 and 4 at 3.45 Å)", "Te": "5 Ta (4 at 2.88 and 1 at 3.05 Å) and 4 Te at 3.45 Å"}, "lowest_mixture_of_other_formulas": [{"formula": "Ta5Te2", "space_group": "I4/mmm", "share_of_atoms": 0.507, "formation_energy_eV_per_atom": -0.224, "structure_is_by_analogy": true}, {"formula": "Ta21Te13", "space_group": "P6mm", "share_of_atoms": 0.493, "formation_energy_eV_per_atom": -0.295, "structure_is_from": "the Materials Project"}], "energy_above_that_mixture_meV_per_atom": 2}, "notes_on_the_results": {"notes": ["Through its 1 Te, Ta1 shares corners with 4 Ta (Ta–Te–Ta 58°). Through its 4 Te, Ta2 shares edges with 4 Ta, and corners with 8 Ta (Ta–Te–Ta 58 to 116°).", "The strongest bonds, judged by their lengths, form layers, and the shortest contact between those is Te–Te at 4.05 Å.", "The relaxed crystal is itself among the listed phases, one built by analogy with a form of Ta₂Se.", "No lower state came from starting with parallel or opposed spins. The first, coarse run had moments, which died in the relaxation."]}, "run_times": {"relaxation_and_ground_state": ["r²SCAN+rVV10 single point, 8 runs: from 4 s (6 atoms, 256 k-points, light settings) to 27 s (12 atoms, 128 k-points, spin-polarised, light settings) on 4 vCPUs, summing to 1.9 min.", "r²SCAN+rVV10 single point, 2 runs (12 atoms, 128 k-points, spin-polarised, light settings): 10 to 11 s each on 16 vCPUs (AMD EPYC).", "r²SCAN+rVV10 relaxation, 3 runs (6 atoms): from 10 s (726 k-points, 6 steps) to 18 s (288 k-points, spin-polarised, 8 steps) on 16 vCPUs (AMD EPYC), summing to 42 s.", "r²SCAN+rVV10 single point with band energies (6 atoms, 384 k-points, bands at 175 k-points): 8 s on 16 vCPUs (AMD EPYC).", "r²SCAN+rVV10 single point with density of states (6 atoms, 144 k-points, 1,152-point k-mesh for the density of states): 16 s on 4 vCPUs (Intel Xeon).", "r²SCAN+rVV10+SOC single point with density of states (6 atoms, 144 k-points, 1,152-point k-mesh for the density of states): 10 s on 16 vCPUs (AMD EPYC).", "Together these used 30 vCPU-minutes."]}}